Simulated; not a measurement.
{"material": "amorphous Sc₀.₉Nd₀.₁O₁.₅ on GaN", "family": "amorphous insulators on GaN and silicon carbide", "design": {"channel": "GaN", "host": "Sc", "guest": "Nd", "share": 0.1, "nitrogen": 0}, "what": "one periodic stack of partly crystallised Sc₀.₉Nd₀.₁O₁.₅ and GaN(0001), with two interfaces", "formula": "Ga120Nd4Sc40H18N120O75", "method": "Quenched from the melt with the learned potential PET-MAD, and partly relaxed in r²SCAN (our DFT code) with the channel's inner planes held. The barriers use this stack's line-up, HSE06 edges for the channel, and dielectric-dependent PBE0 edges for the vibrating glass. The channel is two mirrored halves, whose backs are capped with hydrogen and face each other across a gap.", "check_against_measurements": {"summary": "Barriers for holes were compared with 18 photoemission values from three groups, mostly of simple oxides on GaN. A change of insulator within one group's values was 0.63 eV off, against 1.03 eV for predicting no change, but among the metal oxides alone it was hardly better than predicting no change. Barriers for electrons failed the same check (1.6 eV off, no better than no change), and oxynitrides, the interface's own dipole and the other properties are unchecked.", "properties": {"barrier for holes": {"bar": "missed, with an error in a change of 0.63 eV, where 0.5 was allowed and predicting no change gives 1.03", "least_change_taken_as_resolved": "0.65 eV"}}, "failed": {"barrier for electrons": "an error in a change of 1.63 eV, against a bar of 0.50 and 1.60 for predicting no change"}}, "known_limit": "Against 12 measured cases on GaN and SiC, ten of this method's conduction edges were within about 0.8 eV, as often high as low. MgO's was about 3 eV too low, and that of an oxide of Al and Ti 1.5 eV too high. So a change in the barrier for electrons between insulators was no better than predicting none. Where our DFT code holds a lanthanide's 4f shell in the core, it uses pslibrary's PAW files with an added f projector. That projector was set by agreement with VASP, so a repeat in VASP isn't wholly independent.", "caveats": ["The learned potential treated Nd as La. DFT has Nd with its 4f shell in the core, so the edges leave out any 4f levels.", "By our own rule, a cell is partly crystallised if its cations' strongest Bragg peak is over half a perfect crystal's. Glassy ones have 0.15 to 0.4 of it, and some lie between.", "The hybrid's gaps of these glasses can miss those of real films by about 2 eV either way. Silica's is 9.9 eV against a measured 8.9 (Afanas'ev and Stesmans, 2000), and MgO's barriers on GaN are 2.3 eV for holes and 0.1 for electrons, against a measured 1.2 and 2.8 (Supardan and colleagues, 2019)."], "quench_ps": 13.8, "partly_crystallised": true, "strongest_bragg_peak_of_the_cations": 0.57, "barriers_ev": {"electrons": 1.592, "holes": 1.086}, "r2scan_gap_at_one_k_point_ev": 2.29, "largest_force_left_ev_angstrom": 0.026, "structure_from_learned_potential": {"lattice_angstrom": [[9.567, 5.524, 0.0], [-9.567, 5.524, 0.0], [0.0, 0.0, 46.778]], "sites_fractional": [["Ga", 0.0051, 0.4981, 0.6008], ["Ga", 0.173, 0.8318, 0.5994], ["Ga", 0.0063, 0.001, 0.6003], ["Ga", 0.1732, 0.3334, 0.6], ["Ga", 0.3381, 0.6655, 0.5989], ["Ga", 0.3375, 0.1638, 0.5993], ["Ga", 0.5045, 0.4983, 0.5984], ["Ga", 0.6724, 0.833, 0.5985], ["Ga", 0.5053, 0.9986, 0.5995], ["Ga", 0.6718, 0.3325, 0.5999], ["Ga", 0.8406, 0.665, 0.5996], ["Ga", 0.8404, 0.1662, 0.6], ["N", 0.1695, 0.6643, 0.5861], ["N", 0.3383, 0.9974, 0.5858], ["N", 0.1717, 0.1649, 0.5861], ["N", 0.3394, 0.5006, 0.5856], ["N", 0.5056, 0.8331, 0.5858], ["N", 0.5047, 0.3306, 0.5857], ["N", 0.674, 0.6667, 0.586], ["N", 0.8391, 0.9998, 0.5861], ["N", 0.6722, 0.166, 0.5865], ["N", 0.8381, 0.498, 0.5865], ["N", 0.0057, 0.833, 0.5866], ["N", 0.0043, 0.3329, 0.5865], ["Ga", 0.1666, 0.6661, 0.5443], ["Ga", 0.3339, 0.9997, 0.5442], ["Ga", 0.1672, 0.1664, 0.5444], ["Ga", 0.3338, 0.4999, 0.5441], ["Ga", 0.5006, 0.8334, 0.5441], ["Ga", 0.5006, 0.3327, 0.5441], ["Ga", 0.6678, 0.6667, 0.5441], ["Ga", 0.8344, 0.0003, 0.5443], ["Ga", 0.6675, 0.1667, 0.5445], ["Ga", 0.8341, 0.4997, 0.5445], ["Ga", 0.0008, 0.8336, 0.5445], ["Ga", 0.0005, 0.3335, 0.5446], ["N", 0.0, 0.5, 0.5306], ["N", 0.1667, 0.8333, 0.5306], ["N", 0.0, 0.0, 0.5306], ["N", 0.1667, 0.3333, 0.5306], ["N", 0.3333, 0.6667, 0.5306], ["N", 0.3333, 0.1667, 0.5306], ["N", 0.5, 0.5, 0.5306], ["N", 0.6667, 0.8333, 0.5306], ["N", 0.5, 0.0, 0.5306], ["N", 0.6667, 0.3333, 0.5306], ["N", 0.8333, 0.6667, 0.5306], ["N", 0.8333, 0.1667, 0.5306], ["Ga", 0.0, 0.5, 0.4888], ["Ga", 0.1667, 0.8333, 0.4888], ["Ga", 0.0, 0.0, 0.4888], ["Ga", 0.1667, 0.3333, 0.4888], ["Ga", 0.3333, 0.6667, 0.4888], ["Ga", 0.3333, 0.1667, 0.4888], ["Ga", 0.5, 0.5, 0.4888], ["Ga", 0.6667, 0.8333, 0.4888], ["Ga", 0.5, 0.0, 0.4888], ["Ga", 0.6667, 0.3333, 0.4888], ["Ga", 0.8333, 0.6667, 0.4888], ["Ga", 0.8333, 0.1667, 0.4888], ["N", 0.1667, 0.6667, 0.4751], ["N", 0.3333, 1.0, 0.4751], ["N", 0.1667, 0.1667, 0.4751], ["N", 0.3333, 0.5, 0.4751], ["N", 0.5, 0.8333, 0.4751], ["N", 0.5, 0.3333, 0.4751], ["N", 0.6667, 0.6667, 0.4751], ["N", 0.8333, 1.0, 0.4751], ["N", 0.6667, 0.1667, 0.4751], ["N", 0.8333, 0.5, 0.4751], ["N", 0.0, 0.8333, 0.4751], ["N", 1.0, 0.3333, 0.4751], ["Ga", 0.1667, 0.6667, 0.4332], ["Ga", 0.3333, 1.0, 0.4332], ["Ga", 0.1667, 0.1667, 0.4332], ["Ga", 0.3333, 0.5, 0.4332], ["Ga", 0.5, 0.8333, 0.4332], ["Ga", 0.5, 0.3333, 0.4332], ["Ga", 0.6667, 0.6667, 0.4332], ["Ga", 0.8333, 1.0, 0.4332], ["Ga", 0.6667, 0.1667, 0.4332], ["Ga", 0.8333, 0.5, 0.4332], ["Ga", 0.0, 0.8333, 0.4332], ["Ga", 1.0, 0.3333, 0.4332], ["N", 0.0, 0.5, 0.4196], ["N", 0.1667, 0.8333, 0.4196], ["N", 0.0, 0.0, 0.4196], ["N", 0.1667, 0.3333, 0.4196], ["N", 0.3333, 0.6667, 0.4196], ["N", 0.3333, 0.1667, 0.4196], ["N", 0.5, 0.5, 0.4196], ["N", 0.6667, 0.8333, 0.4196], ["N", 0.5, 0.0, 0.4196], ["N", 0.6667, 0.3333, 0.4196], ["N", 0.8333, 0.6667, 0.4196], ["N", 0.8333, 0.1667, 0.4196], ["Ga", 0.0, 0.5, 0.3777], ["Ga", 0.1667, 0.8333, 0.3777], ["Ga", 0.0, 0.0, 0.3777], ["Ga", 0.1667, 0.3333, 0.3777], ["Ga", 0.3333, 0.6667, 0.3777], ["Ga", 0.3333, 0.1667, 0.3777], ["Ga", 0.5, 0.5, 0.3777], ["Ga", 0.6667, 0.8333, 0.3777], ["Ga", 0.5, 0.0, 0.3777], ["Ga", 0.6667, 0.3333, 0.3777], ["Ga", 0.8333, 0.6667, 0.3777], ["Ga", 0.8333, 0.1667, 0.3777], ["N", 0.1667, 0.6667, 0.364], ["N", 0.3333, 1.0, 0.364], ["N", 0.1667, 0.1667, 0.364], ["N", 0.3333, 0.5, 0.364], ["N", 0.5, 0.8333, 0.364], ["N", 0.5, 0.3333, 0.364], ["N", 0.6667, 0.6667, 0.364], ["N", 0.8333, 1.0, 0.364], ["N", 0.6667, 0.1667, 0.364], ["N", 0.8333, 0.5, 0.364], ["N", 0.0, 0.8333, 0.364], ["N", 1.0, 0.3333, 0.364], ["H", 0.3333, 1.0, 0.3422], ["H", 0.1667, 0.1667, 0.3422], ["H", 0.3333, 0.5, 0.3422], ["H", 0.5, 0.8333, 0.3422], ["H", 0.6667, 0.6667, 0.3422], ["H", 0.6667, 0.1667, 0.3422], ["H", 0.8333, 0.5, 0.3422], ["H", 0.0, 0.8333, 0.3422], ["H", 1.0, 0.3333, 0.3422], ["Ga", 0.9969, 0.4966, 0.0014], ["Ga", 0.1655, 0.8332, 0.0002], ["Ga", 0.9953, 0.9948, 0.9996], ["Ga", 0.1623, 0.3293, 0.9971], ["Ga", 0.3314, 0.6631, 0.0072], ["Ga", 0.3311, 0.165, 0.9992], ["Ga", 0.4986, 0.4958, 0.9986], ["Ga", 0.6649, 0.8274, 0.9987], ["Ga", 0.4969, 0.9987, 0.9992], ["Ga", 0.6641, 0.3285, 0.9995], ["Ga", 0.8319, 0.6634, 0.0001], ["Ga", 0.83, 0.1602, 0.0014], ["N", 0.1656, 0.6657, 0.0143], ["N", 0.332, 0.9988, 0.0136], ["N", 0.1631, 0.1638, 0.0128], ["N", 0.3315, 0.4956, 0.0133], ["N", 0.4994, 0.8317, 0.0132], ["N", 0.4976, 0.3299, 0.0134], ["N", 0.6634, 0.6622, 0.0133], ["N", 0.8293, 0.9931, 0.0141], ["N", 0.6635, 0.163, 0.0141], ["N", 0.8292, 0.496, 0.0141], ["N", 0.9975, 0.8293, 0.0142], ["N", 0.9985, 0.3296, 0.0135], ["Ga", 0.1651, 0.667, 0.0565], ["Ga", 0.3335, 0.0004, 0.0552], ["Ga", 0.1662, 0.1661, 0.0547], ["Ga", 0.3332, 0.4971, 0.0558], ["Ga", 0.5022, 0.8354, 0.0559], ["Ga", 0.4999, 0.3327, 0.0551], ["Ga", 0.6663, 0.6661, 0.055], ["Ga", 0.8333, 0.999, 0.0555], ["Ga", 0.6664, 0.1669, 0.0555], ["Ga", 0.832, 0.4994, 0.0555], ["Ga", 0.9994, 0.833, 0.0555], ["Ga", 0.0004, 0.3326, 0.0552], ["N", 0.0, 0.5, 0.0692], ["N", 0.1667, 0.8333, 0.0692], ["N", 0.0, 0.0, 0.0692], ["N", 0.1667, 0.3333, 0.0692], ["N", 0.3333, 0.6667, 0.0692], ["N", 0.3333, 0.1667, 0.0692], ["N", 0.5, 0.5, 0.0692], ["N", 0.6667, 0.8333, 0.0692], ["N", 0.5, 0.0, 0.0692], ["N", 0.6667, 0.3333, 0.0692], ["N", 0.8333, 0.6667, 0.0692], ["N", 0.8333, 0.1667, 0.0692], ["Ga", 0.0, 0.5, 0.111], ["Ga", 0.1667, 0.8333, 0.111], ["Ga", 0.0, 0.0, 0.111], ["Ga", 0.1667, 0.3333, 0.111], ["Ga", 0.3333, 0.6667, 0.111], ["Ga", 0.3333, 0.1667, 0.111], ["Ga", 0.5, 0.5, 0.111], ["Ga", 0.6667, 0.8333, 0.111], ["Ga", 0.5, 0.0, 0.111], ["Ga", 0.6667, 0.3333, 0.111], ["Ga", 0.8333, 0.6667, 0.111], ["Ga", 0.8333, 0.1667, 0.111], ["N", 0.1667, 0.6667, 0.1247], ["N", 0.3333, 1.0, 0.1247], ["N", 0.1667, 0.1667, 0.1247], ["N", 0.3333, 0.5, 0.1247], ["N", 0.5, 0.8333, 0.1247], ["N", 0.5, 0.3333, 0.1247], ["N", 0.6667, 0.6667, 0.1247], ["N", 0.8333, 1.0, 0.1247], ["N", 0.6667, 0.1667, 0.1247], ["N", 0.8333, 0.5, 0.1247], ["N", 0.0, 0.8333, 0.1247], ["N", 1.0, 0.3333, 0.1247], ["Ga", 0.1667, 0.6667, 0.1666], ["Ga", 0.3333, 1.0, 0.1666], ["Ga", 0.1667, 0.1667, 0.1666], ["Ga", 0.3333, 0.5, 0.1666], ["Ga", 0.5, 0.8333, 0.1666], ["Ga", 0.5, 0.3333, 0.1666], ["Ga", 0.6667, 0.6667, 0.1666], ["Ga", 0.8333, 1.0, 0.1666], ["Ga", 0.6667, 0.1667, 0.1666], ["Ga", 0.8333, 0.5, 0.1666], ["Ga", 0.0, 0.8333, 0.1666], ["Ga", 1.0, 0.3333, 0.1666], ["N", 0.0, 0.5, 0.1802], ["N", 0.1667, 0.8333, 0.1802], ["N", 0.0, 0.0, 0.1802], ["N", 0.1667, 0.3333, 0.1802], ["N", 0.3333, 0.6667, 0.1802], ["N", 0.3333, 0.1667, 0.1802], ["N", 0.5, 0.5, 0.1802], ["N", 0.6667, 0.8333, 0.1802], ["N", 0.5, 0.0, 0.1802], ["N", 0.6667, 0.3333, 0.1802], ["N", 0.8333, 0.6667, 0.1802], ["N", 0.8333, 0.1667, 0.1802], ["Ga", 0.0, 0.5, 0.2221], ["Ga", 0.1667, 0.8333, 0.2221], ["Ga", 0.0, 0.0, 0.2221], ["Ga", 0.1667, 0.3333, 0.2221], ["Ga", 0.3333, 0.6667, 0.2221], ["Ga", 0.3333, 0.1667, 0.2221], ["Ga", 0.5, 0.5, 0.2221], ["Ga", 0.6667, 0.8333, 0.2221], ["Ga", 0.5, 0.0, 0.2221], ["Ga", 0.6667, 0.3333, 0.2221], ["Ga", 0.8333, 0.6667, 0.2221], ["Ga", 0.8333, 0.1667, 0.2221], ["N", 0.1667, 0.6667, 0.2358], ["N", 0.3333, 1.0, 0.2358], ["N", 0.1667, 0.1667, 0.2358], ["N", 0.3333, 0.5, 0.2358], ["N", 0.5, 0.8333, 0.2358], ["N", 0.5, 0.3333, 0.2358], ["N", 0.6667, 0.6667, 0.2358], ["N", 0.8333, 1.0, 0.2358], ["N", 0.6667, 0.1667, 0.2358], ["N", 0.8333, 0.5, 0.2358], ["N", 0.0, 0.8333, 0.2358], ["N", 1.0, 0.3333, 0.2358], ["H", 0.3333, 1.0, 0.2576], ["H", 0.1667, 0.1667, 0.2576], ["H", 0.3333, 0.5, 0.2576], ["H", 0.5, 0.8333, 0.2576], ["H", 0.6667, 0.6667, 0.2576], ["H", 0.6667, 0.1667, 0.2576], ["H", 0.8333, 0.5, 0.2576], ["H", 0.0, 0.8333, 0.2576], ["H", 1.0, 0.3333, 0.2576], ["O", 0.0383, 0.083, 0.8599], ["O", 0.4297, 0.8489, 0.881], ["O", 0.5678, 0.5595, 0.7923], ["Sc", 0.533, 0.5201, 0.7141], ["Nd", 0.6094, 0.0094, 0.8534], ["Sc", 0.0718, 0.5099, 0.8783], ["O", 0.6704, 0.4832, 0.6873], ["O", 0.3613, 0.8425, 0.6892], ["Sc", 0.6545, 0.3038, 0.7177], ["O", 0.6842, 0.3313, 0.6406], ["O", 0.4062, 0.5246, 0.7456], ["O", 0.252, 0.3733, 0.7988], ["Sc", 0.8498, 0.6494, 0.8806], ["Sc", 0.3472, 0.8664, 0.776], ["O", 0.4773, 0.5524, 0.8488], ["O", 0.8916, 0.1903, 0.7706], ["O", 0.5141, 0.9988, 0.6397], ["Sc", 0.0903, 0.2386, 0.7747], ["Sc", 0.5128, 0.4114, 0.8752], ["O", 0.3125, 0.0208, 0.9086], ["O", 0.6905, 0.65, 0.9079], ["O", 0.1526, 0.6511, 0.9101], ["O", 0.5183, 0.3251, 0.9127], ["O", 0.2376, 0.1889, 0.755], ["Sc", 0.8432, 0.9961, 0.6636], ["O", 0.7321, 0.9539, 0.7412], ["O", 0.6458, 0.1288, 0.9116], ["Nd", 0.8646, 0.3274, 0.9327], ["Sc", 0.8524, 0.8743, 0.7248], ["Sc", 0.2366, 0.5555, 0.7349], ["O", 0.5336, 0.4957, 0.6371], ["O", 0.2079, 0.5412, 0.6935], ["O", 0.0102, 0.5104, 0.6408], ["Sc", 0.3221, 0.3362, 0.9355], ["O", 0.9964, 0.5127, 0.9629], ["O", 0.8155, 0.142, 0.9625], ["Sc", 0.1548, 0.9949, 0.9389], ["Sc", 0.1812, 0.6535, 0.6637], ["Sc", 0.6859, 0.163, 0.6615], ["O", 0.5172, 0.3388, 0.7402], ["O", 0.6611, 0.323, 0.9596], ["O", 0.9848, 0.9715, 0.9604], ["Sc", 0.7132, 0.0241, 0.786], ["Sc", 0.3489, 0.9965, 0.6631], ["Nd", 0.4899, 0.6814, 0.89], ["O", 0.3219, 0.9867, 0.7451], ["O", 0.0121, 0.6347, 0.8592], ["O", 0.0277, 0.6808, 0.6871], ["O", 0.4971, 0.4803, 0.9595], ["O", 0.023, 0.8724, 0.74], ["O", 0.1827, 0.336, 0.6379], ["O", 0.5018, 0.9994, 0.96], ["O", 0.8353, 0.1508, 0.6401], ["Sc", 0.6651, 0.9947, 0.9397], ["Sc", 0.0227, 0.8453, 0.663], ["O", 0.2212, 0.5321, 0.8552], ["O", 0.1579, 0.8358, 0.9611], ["Sc", 0.2223, 0.0958, 0.874], ["O", 0.6955, 0.6835, 0.7353], ["O", 0.9982, 0.8217, 0.912], ["O", 0.5191, 0.9716, 0.8022], ["O", 0.1827, 0.8382, 0.6399], ["Sc", 0.067, 0.787, 0.8317], ["Sc", 0.495, 0.149, 0.9332], ["O", 0.6608, 0.9882, 0.6848], ["Sc", 0.14, 0.9858, 0.7722], ["Sc", 0.982, 0.1304, 0.8966], ["Sc", 0.6645, 0.668, 0.8292], ["Sc", 0.497, 0.3285, 0.6601], ["O", 0.3284, 0.1605, 0.9592], ["O", 0.2128, 0.9265, 0.8561], ["O", 0.7204, 0.8451, 0.7964], ["O", 0.5346, 0.6628, 0.6859], ["O", 0.3418, 0.6836, 0.6381], ["Sc", 0.1574, 0.8146, 0.7206], ["Sc", 0.4165, 0.3941, 0.7738], ["Sc", 0.5537, 0.9504, 0.7227], ["O", 0.1785, 0.3428, 0.9588], ["O", 0.3623, 0.158, 0.6384], ["O", 0.8474, 0.5173, 0.9118], ["Sc", 0.8567, 0.5, 0.6663], ["O", 0.9428, 0.095, 0.701], ["O", 0.3699, 0.4482, 0.899], ["O", 0.0921, 0.3468, 0.7368], ["O", 0.7999, 0.0914, 0.8252], ["O", 0.6649, 0.8326, 0.8541], ["O", 0.3516, 0.2648, 0.8529], ["O", 0.1858, 0.6944, 0.7483], ["O", 0.3688, 0.3242, 0.6933], ["Sc", 0.8232, 0.824, 0.9352], ["O", 0.1795, 0.8586, 0.7959], ["O", 0.846, 0.8249, 0.6834], ["O", 0.6614, 0.1486, 0.7376], ["O", 0.8544, 0.6634, 0.6402], ["O", 0.8017, 0.9719, 0.9112], ["Sc", 0.6627, 0.4915, 0.9374], ["O", 0.9983, 0.9907, 0.64], ["Sc", 0.5922, 0.7189, 0.7654], ["Sc", 0.8671, 0.1866, 0.7291], ["Sc", 0.8896, 0.9728, 0.8291], ["Sc", 0.2829, 0.4076, 0.8414], ["O", 0.1994, 0.9858, 0.6911], ["Sc", 0.2525, 0.8374, 0.89], ["Sc", 0.6797, 0.6609, 0.6599], ["O", 0.8168, 0.3229, 0.6927], ["O", 0.8891, 0.7872, 0.8378], ["O", 0.8276, 0.6598, 0.9603], ["O", 0.6738, 0.8258, 0.639], ["O", 0.6616, 0.8241, 0.9591], ["O", 0.5088, 0.1695, 0.6896], ["Nd", 0.1495, 0.3095, 0.6821], ["Sc", 0.0144, 0.6691, 0.9383], ["O", 0.9772, 0.3065, 0.8917], ["Sc", 0.5016, 0.8056, 0.6637], ["Sc", 0.3374, 0.1605, 0.721], ["O", 0.0309, 0.0483, 0.7951], ["O", 0.4617, 0.7984, 0.7526], ["O", 0.1618, 0.1521, 0.9118], ["O", 0.6954, 0.5267, 0.8547]]}, "structure_after_r2scan": {"lattice_angstrom": [[9.567, 5.524, 0.0], [-9.567, 5.524, 0.0], [0.0, 0.0, 46.778]], "sites_fractional": [["Ga", 0.003, 0.4995, 0.6009], ["Ga", 0.1711, 0.8335, 0.5997], ["Ga", 0.0046, 0.0023, 0.5999], ["Ga", 0.17, 0.3342, 0.6005], ["Ga", 0.336, 0.6669, 0.5991], ["Ga", 0.3357, 0.1656, 0.5992], ["Ga", 0.5028, 0.5004, 0.5984], ["Ga", 0.6708, 0.835, 0.5984], ["Ga", 0.5033, 0.0005, 0.5994], ["Ga", 0.67, 0.3347, 0.5999], ["Ga", 0.8391, 0.6669, 0.5999], ["Ga", 0.8383, 0.1683, 0.5995], ["N", 0.168, 0.666, 0.5862], ["N", 0.3364, 0.9989, 0.5858], ["N", 0.1702, 0.1669, 0.5861], ["N", 0.3371, 0.5017, 0.5859], ["N", 0.5038, 0.8346, 0.5858], ["N", 0.5032, 0.3328, 0.5858], ["N", 0.6727, 0.6685, 0.586], ["N", 0.8376, 0.0016, 0.5859], ["N", 0.6699, 0.168, 0.5864], ["N", 0.8367, 0.5001, 0.5865], ["N", 0.0043, 0.8342, 0.5865], ["N", 0.0026, 0.3349, 0.5863], ["Ga", 0.1664, 0.6664, 0.5445], ["Ga", 0.3336, 0.9998, 0.5442], ["Ga", 0.1671, 0.1669, 0.5445], ["Ga", 0.3334, 0.5, 0.5443], ["Ga", 0.5003, 0.8336, 0.5442], ["Ga", 0.5005, 0.333, 0.5442], ["Ga", 0.6678, 0.667, 0.5442], ["Ga", 0.8342, 0.0006, 0.5442], ["Ga", 0.6671, 0.167, 0.5445], ["Ga", 0.834, 0.5, 0.5446], ["Ga", 0.0006, 0.8336, 0.5446], ["Ga", 0.0005, 0.3339, 0.5446], ["N", 0.0, 0.5, 0.5306], ["N", 0.1667, 0.8333, 0.5306], ["N", 0.0, 0.0, 0.5306], ["N", 0.1667, 0.3333, 0.5306], ["N", 0.3333, 0.6667, 0.5306], ["N", 0.3333, 0.1667, 0.5306], ["N", 0.5, 0.5, 0.5306], ["N", 0.6667, 0.8333, 0.5306], ["N", 0.5, 0.0, 0.5306], ["N", 0.6667, 0.3333, 0.5306], ["N", 0.8333, 0.6667, 0.5306], ["N", 0.8333, 0.1667, 0.5306], ["Ga", 0.0, 0.5, 0.4888], ["Ga", 0.1667, 0.8333, 0.4888], ["Ga", 0.0, 0.0, 0.4888], ["Ga", 0.1667, 0.3333, 0.4888], ["Ga", 0.3333, 0.6667, 0.4888], ["Ga", 0.3333, 0.1667, 0.4888], ["Ga", 0.5, 0.5, 0.4888], ["Ga", 0.6667, 0.8333, 0.4888], ["Ga", 0.5, 0.0, 0.4888], ["Ga", 0.6667, 0.3333, 0.4888], ["Ga", 0.8333, 0.6667, 0.4888], ["Ga", 0.8333, 0.1667, 0.4888], ["N", 0.1667, 0.6667, 0.4751], ["N", 0.3333, 1.0, 0.4751], ["N", 0.1667, 0.1667, 0.4751], ["N", 0.3333, 0.5, 0.4751], ["N", 0.5, 0.8333, 0.4751], ["N", 0.5, 0.3333, 0.4751], ["N", 0.6667, 0.6667, 0.4751], ["N", 0.8333, 1.0, 0.4751], ["N", 0.6667, 0.1667, 0.4751], ["N", 0.8333, 0.5, 0.4751], ["N", 0.0, 0.8333, 0.4751], ["N", 1.0, 0.3333, 0.4751], ["Ga", 0.1667, 0.6667, 0.4332], ["Ga", 0.3333, 1.0, 0.4332], ["Ga", 0.1667, 0.1667, 0.4332], ["Ga", 0.3333, 0.5, 0.4332], ["Ga", 0.5, 0.8333, 0.4332], ["Ga", 0.5, 0.3333, 0.4332], ["Ga", 0.6667, 0.6667, 0.4332], ["Ga", 0.8333, 1.0, 0.4332], ["Ga", 0.6667, 0.1667, 0.4332], ["Ga", 0.8333, 0.5, 0.4332], ["Ga", 0.0, 0.8333, 0.4332], ["Ga", 1.0, 0.3333, 0.4332], ["N", 0.0, 0.5, 0.4196], ["N", 0.1667, 0.8333, 0.4196], ["N", 0.0, 0.0, 0.4196], ["N", 0.1667, 0.3333, 0.4196], ["N", 0.3333, 0.6667, 0.4196], ["N", 0.3333, 0.1667, 0.4196], ["N", 0.5, 0.5, 0.4196], ["N", 0.6667, 0.8333, 0.4196], ["N", 0.5, 0.0, 0.4196], ["N", 0.6667, 0.3333, 0.4196], ["N", 0.8333, 0.6667, 0.4196], ["N", 0.8333, 0.1667, 0.4196], ["Ga", 0.0, 0.5, 0.3777], ["Ga", 0.1667, 0.8333, 0.3777], ["Ga", 0.0, 0.0, 0.3777], ["Ga", 0.1667, 0.3333, 0.3777], ["Ga", 0.3333, 0.6667, 0.3777], ["Ga", 0.3333, 0.1667, 0.3777], ["Ga", 0.5, 0.5, 0.3777], ["Ga", 0.6667, 0.8333, 0.3777], ["Ga", 0.5, 0.0, 0.3777], ["Ga", 0.6667, 0.3333, 0.3777], ["Ga", 0.8333, 0.6667, 0.3777], ["Ga", 0.8333, 0.1667, 0.3777], ["N", 0.1667, 0.6667, 0.364], ["N", 0.3333, 1.0, 0.364], ["N", 0.1667, 0.1667, 0.364], ["N", 0.3333, 0.5, 0.364], ["N", 0.5, 0.8333, 0.364], ["N", 0.5, 0.3333, 0.364], ["N", 0.6667, 0.6667, 0.364], ["N", 0.8333, 1.0, 0.364], ["N", 0.6667, 0.1667, 0.364], ["N", 0.8333, 0.5, 0.364], ["N", 0.0, 0.8333, 0.364], ["N", 1.0, 0.3333, 0.364], ["H", 0.3333, 1.0, 0.3422], ["H", 0.1667, 0.1667, 0.3422], ["H", 0.3333, 0.5, 0.3422], ["H", 0.5, 0.8333, 0.3422], ["H", 0.6667, 0.6667, 0.3422], ["H", 0.6667, 0.1667, 0.3422], ["H", 0.8333, 0.5, 0.3422], ["H", 0.0, 0.8333, 0.3422], ["H", 1.0, 0.3333, 0.3422], ["Ga", 0.9957, 0.4993, 0.0004], ["Ga", 0.1642, 0.8363, 0.9997], ["Ga", 0.9945, 0.9982, 0.9999], ["Ga", 0.1618, 0.3327, 0.998], ["Ga", 0.3306, 0.6655, 0.0069], ["Ga", 0.3297, 0.168, 0.9992], ["Ga", 0.4977, 0.4987, 0.9994], ["Ga", 0.6634, 0.831, 0.999], ["Ga", 0.4955, 0.0022, 0.9992], ["Ga", 0.6624, 0.3316, 0.9992], ["Ga", 0.8307, 0.6663, 0.0001], ["Ga", 0.8298, 0.1644, 0.0008], ["N", 0.1644, 0.6682, 0.0137], ["N", 0.3304, 0.0013, 0.0135], ["N", 0.1624, 0.1663, 0.0132], ["N", 0.3313, 0.4989, 0.0139], ["N", 0.498, 0.8348, 0.0132], ["N", 0.4966, 0.332, 0.0136], ["N", 0.6631, 0.666, 0.0135], ["N", 0.8284, 0.9972, 0.0139], ["N", 0.663, 0.1663, 0.0139], ["N", 0.8283, 0.4986, 0.0139], ["N", 0.9967, 0.8321, 0.0141], ["N", 0.9972, 0.3331, 0.0135], ["Ga", 0.1647, 0.6671, 0.0561], ["Ga", 0.3332, 0.0007, 0.0551], ["Ga", 0.1662, 0.1665, 0.0548], ["Ga", 0.3332, 0.4977, 0.0559], ["Ga", 0.502, 0.8357, 0.0557], ["Ga", 0.4997, 0.3327, 0.0551], ["Ga", 0.6664, 0.6666, 0.055], ["Ga", 0.8332, 0.9997, 0.0553], ["Ga", 0.6664, 0.1673, 0.0552], ["Ga", 0.8318, 0.4996, 0.0553], ["Ga", 0.9992, 0.8333, 0.0553], ["Ga", 1.0, 0.3331, 0.0551], ["N", 0.0, 0.5, 0.0692], ["N", 0.1667, 0.8333, 0.0692], ["N", 0.0, 0.0, 0.0692], ["N", 0.1667, 0.3333, 0.0692], ["N", 0.3333, 0.6667, 0.0692], ["N", 0.3333, 0.1667, 0.0692], ["N", 0.5, 0.5, 0.0692], ["N", 0.6667, 0.8333, 0.0692], ["N", 0.5, 0.0, 0.0692], ["N", 0.6667, 0.3333, 0.0692], ["N", 0.8333, 0.6667, 0.0692], ["N", 0.8333, 0.1667, 0.0692], ["Ga", 0.0, 0.5, 0.111], ["Ga", 0.1667, 0.8333, 0.111], ["Ga", 0.0, 0.0, 0.111], ["Ga", 0.1667, 0.3333, 0.111], ["Ga", 0.3333, 0.6667, 0.111], ["Ga", 0.3333, 0.1667, 0.111], ["Ga", 0.5, 0.5, 0.111], ["Ga", 0.6667, 0.8333, 0.111], ["Ga", 0.5, 0.0, 0.111], ["Ga", 0.6667, 0.3333, 0.111], ["Ga", 0.8333, 0.6667, 0.111], ["Ga", 0.8333, 0.1667, 0.111], ["N", 0.1667, 0.6667, 0.1247], ["N", 0.3333, 1.0, 0.1247], ["N", 0.1667, 0.1667, 0.1247], ["N", 0.3333, 0.5, 0.1247], ["N", 0.5, 0.8333, 0.1247], ["N", 0.5, 0.3333, 0.1247], ["N", 0.6667, 0.6667, 0.1247], ["N", 0.8333, 1.0, 0.1247], ["N", 0.6667, 0.1667, 0.1247], ["N", 0.8333, 0.5, 0.1247], ["N", 0.0, 0.8333, 0.1247], ["N", 1.0, 0.3333, 0.1247], ["Ga", 0.1667, 0.6667, 0.1666], ["Ga", 0.3333, 1.0, 0.1666], ["Ga", 0.1667, 0.1667, 0.1666], ["Ga", 0.3333, 0.5, 0.1666], ["Ga", 0.5, 0.8333, 0.1666], ["Ga", 0.5, 0.3333, 0.1666], ["Ga", 0.6667, 0.6667, 0.1666], ["Ga", 0.8333, 1.0, 0.1666], ["Ga", 0.6667, 0.1667, 0.1666], ["Ga", 0.8333, 0.5, 0.1666], ["Ga", 0.0, 0.8333, 0.1666], ["Ga", 1.0, 0.3333, 0.1666], ["N", 0.0, 0.5, 0.1802], ["N", 0.1667, 0.8333, 0.1802], ["N", 0.0, 0.0, 0.1802], ["N", 0.1667, 0.3333, 0.1802], ["N", 0.3333, 0.6667, 0.1802], ["N", 0.3333, 0.1667, 0.1802], ["N", 0.5, 0.5, 0.1802], ["N", 0.6667, 0.8333, 0.1802], ["N", 0.5, 0.0, 0.1802], ["N", 0.6667, 0.3333, 0.1802], ["N", 0.8333, 0.6667, 0.1802], ["N", 0.8333, 0.1667, 0.1802], ["Ga", 0.0, 0.5, 0.2221], ["Ga", 0.1667, 0.8333, 0.2221], ["Ga", 0.0, 0.0, 0.2221], ["Ga", 0.1667, 0.3333, 0.2221], ["Ga", 0.3333, 0.6667, 0.2221], ["Ga", 0.3333, 0.1667, 0.2221], ["Ga", 0.5, 0.5, 0.2221], ["Ga", 0.6667, 0.8333, 0.2221], ["Ga", 0.5, 0.0, 0.2221], ["Ga", 0.6667, 0.3333, 0.2221], ["Ga", 0.8333, 0.6667, 0.2221], ["Ga", 0.8333, 0.1667, 0.2221], ["N", 0.1667, 0.6667, 0.2358], ["N", 0.3333, 1.0, 0.2358], ["N", 0.1667, 0.1667, 0.2358], ["N", 0.3333, 0.5, 0.2358], ["N", 0.5, 0.8333, 0.2358], ["N", 0.5, 0.3333, 0.2358], ["N", 0.6667, 0.6667, 0.2358], ["N", 0.8333, 1.0, 0.2358], ["N", 0.6667, 0.1667, 0.2358], ["N", 0.8333, 0.5, 0.2358], ["N", 0.0, 0.8333, 0.2358], ["N", 1.0, 0.3333, 0.2358], ["H", 0.3333, 1.0, 0.2576], ["H", 0.1667, 0.1667, 0.2576], ["H", 0.3333, 0.5, 0.2576], ["H", 0.5, 0.8333, 0.2576], ["H", 0.6667, 0.6667, 0.2576], ["H", 0.6667, 0.1667, 0.2576], ["H", 0.8333, 0.5, 0.2576], ["H", 0.0, 0.8333, 0.2576], ["H", 1.0, 0.3333, 0.2576], ["O", 0.0199, 0.0836, 0.861], ["O", 0.4277, 0.8573, 0.8813], ["O", 0.5384, 0.5538, 0.7937], ["Sc", 0.5238, 0.5235, 0.7134], ["Nd", 0.6004, 0.0175, 0.8521], ["Sc", 0.055, 0.5121, 0.8775], ["O", 0.6626, 0.4878, 0.6872], ["O", 0.3605, 0.8482, 0.6895], ["Sc", 0.6435, 0.3051, 0.7178], ["O", 0.6792, 0.3364, 0.6404], ["O", 0.3935, 0.5314, 0.7443], ["O", 0.2341, 0.3742, 0.7956], ["Sc", 0.8402, 0.657, 0.8803], ["Sc", 0.3414, 0.8771, 0.7775], ["O", 0.4649, 0.5746, 0.8505], ["O", 0.8724, 0.1849, 0.769], ["O", 0.509, 0.0018, 0.6395], ["Sc", 0.0689, 0.2307, 0.7741], ["Sc", 0.4934, 0.4246, 0.8766], ["O", 0.3054, 0.03, 0.9082], ["O", 0.6891, 0.6624, 0.9087], ["O", 0.1441, 0.6608, 0.9082], ["O", 0.5078, 0.333, 0.9126], ["O", 0.2214, 0.1887, 0.7535], ["Sc", 0.8429, 0.0043, 0.6629], ["O", 0.7323, 0.9583, 0.738], ["O", 0.6393, 0.1367, 0.9116], ["Nd", 0.8475, 0.3341, 0.9321], ["Sc", 0.8384, 0.8624, 0.7252], ["Sc", 0.216, 0.5461, 0.7353], ["O", 0.5282, 0.5004, 0.6372], ["O", 0.1999, 0.5431, 0.6936], ["O", 0.0043, 0.5149, 0.6407], ["Sc", 0.3188, 0.3477, 0.9359], ["O", 0.99, 0.5158, 0.9621], ["O", 0.8144, 0.1543, 0.9617], ["Sc", 0.1501, 0.0026, 0.9386], ["Sc", 0.1758, 0.6557, 0.6636], ["Sc", 0.6814, 0.1679, 0.6613], ["O", 0.5039, 0.3403, 0.7397], ["O", 0.6547, 0.3292, 0.9593], ["O", 0.9821, 0.9801, 0.9608], ["Sc", 0.6936, 0.0202, 0.7849], ["Sc", 0.3452, 0.0005, 0.6632], ["Nd", 0.5113, 0.7099, 0.8914], ["O", 0.3107, 0.9921, 0.7458], ["O", 0.9932, 0.635, 0.858], ["O", 0.0234, 0.6836, 0.6872], ["O", 0.4954, 0.4855, 0.9605], ["O", 0.0134, 0.8669, 0.7398], ["O", 0.1701, 0.3343, 0.6383], ["O", 0.498, 0.0071, 0.96], ["O", 0.8265, 0.1532, 0.6391], ["Sc", 0.6617, 0.0041, 0.9398], ["Sc", 0.0185, 0.849, 0.6633], ["O", 0.1771, 0.5131, 0.8492], ["O", 0.1531, 0.8416, 0.9607], ["Sc", 0.2068, 0.1026, 0.8738], ["O", 0.6838, 0.6768, 0.7367], ["O", 0.992, 0.8301, 0.9124], ["O", 0.5064, 0.9828, 0.8053], ["O", 0.1788, 0.841, 0.64], ["Sc", 0.053, 0.7908, 0.8315], ["Sc", 0.4867, 0.1553, 0.9328], ["O", 0.6595, 0.9964, 0.6842], ["Sc", 0.129, 0.9865, 0.7717], ["Sc", 0.9714, 0.1384, 0.8976], ["Sc", 0.6502, 0.6733, 0.8295], ["Sc", 0.4909, 0.3322, 0.6599], ["O", 0.3238, 0.1656, 0.9594], ["O", 0.1979, 0.9312, 0.8562], ["O", 0.7055, 0.8428, 0.796], ["O", 0.5331, 0.6723, 0.6861], ["O", 0.3379, 0.6884, 0.6381], ["Sc", 0.1527, 0.817, 0.721], ["Sc", 0.3964, 0.3918, 0.7719], ["Sc", 0.5481, 0.9507, 0.7221], ["O", 0.1788, 0.3517, 0.96], ["O", 0.3582, 0.1609, 0.6382], ["O", 0.8398, 0.5243, 0.9114], ["Sc", 0.8508, 0.5034, 0.6665], ["O", 0.9463, 0.1133, 0.6976], ["O", 0.3755, 0.4787, 0.9024], ["O", 0.074, 0.3424, 0.7357], ["O", 0.788, 0.0944, 0.823], ["O", 0.6667, 0.8475, 0.8537], ["O", 0.3311, 0.2803, 0.8538], ["O", 0.1916, 0.7029, 0.7485], ["O", 0.3607, 0.3285, 0.6928], ["Sc", 0.8213, 0.8326, 0.9358], ["O", 0.1684, 0.8613, 0.7958], ["O", 0.8416, 0.8298, 0.6834], ["O", 0.647, 0.1464, 0.7367], ["O", 0.8495, 0.6667, 0.6404], ["O", 0.791, 0.9738, 0.9113], ["Sc", 0.6569, 0.4994, 0.9374], ["O", 0.9922, 0.9883, 0.6393], ["Sc", 0.5767, 0.714, 0.7663], ["Sc", 0.8553, 0.1842, 0.7271], ["Sc", 0.8745, 0.9753, 0.8298], ["Sc", 0.2785, 0.4263, 0.8374], ["O", 0.1941, 0.9871, 0.6912], ["Sc", 0.2503, 0.8476, 0.8893], ["Sc", 0.6761, 0.6663, 0.6598], ["O", 0.8059, 0.326, 0.6927], ["O", 0.8749, 0.789, 0.838], ["O", 0.8237, 0.6656, 0.9603], ["O", 0.6696, 0.8294, 0.6386], ["O", 0.6587, 0.8337, 0.9595], ["O", 0.5004, 0.1743, 0.689], ["Nd", 0.15, 0.318, 0.6833], ["Sc", 0.0107, 0.6747, 0.9377], ["O", 0.964, 0.3133, 0.8935], ["Sc", 0.5, 0.8134, 0.6631], ["Sc", 0.3262, 0.1604, 0.7206], ["O", 0.017, 0.0455, 0.7946], ["O", 0.4783, 0.8289, 0.7573], ["O", 0.155, 0.1625, 0.9118], ["O", 0.6765, 0.5344, 0.8558]]}, "definitions": "The barrier for holes is the channel's valence edge less the insulator's, and that for electrons is the insulator's conduction edge less the channel's. By our own rule, the glass's valence edge passes over one filled level for every 20 anions, which in oxides usually puts it 0.2 to 0.7 eV under the highest, and with nitrogen can put it further. Its conduction edge passes over up to as many empty levels that are spread over fewer than ten atoms.", "run_times": ["r²SCAN and HSE06 on the channel's crystal in our DFT code (4 atoms): 11 s on 16 vCPUs (Intel Xeon).", "melt, quench and vibrations of the glass with PET-MAD, 6 runs (105 atoms): 1,794 to 2,549 s each on 4 vCPUs (AMD EPYC).", "r²SCAN relaxation of the glass in our DFT code, 6 runs (105 atoms): 248 to 727 s each on 16 vCPUs (Intel Xeon).", "levels of the glass in our DFT code, once with HSE06 and twice with dielectric-dependent PBE0, 6 runs (105 atoms): 400 to 951 s each on 16 vCPUs (Intel Xeon).", "melt and quench of the insulator on the channel with PET-MAD, 10 runs (287 atoms): 854 to 2,397 s each on 16 vCPUs (AMD EPYC, Intel Xeon).", "r²SCAN relaxation of the stack in our DFT code, 10 runs (377 atoms): 434 to 1,549 s each on 16 vCPUs (Intel Xeon)."]}